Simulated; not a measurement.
{"series": "Films of LiRhGa2 (space group Fm-3m) with diffuse faces", "what_changes": "the face and the current's direction", "about": "These values are gathered from the members' own records, and the series may have further members that aren't given here. A pair of members is compared in the methods that have both. The methods disagree on it if two put it in opposite orders, each by more than any stated margin, and it's otherwise too close to tell if one is within that margin. Signs are counted likewise. A percentage is null where the mean size is within the margin. Agreement between methods doesn't show that they're right.", "quantities": [{"quantity": "the resistivity at 10 nm and 295 K, in µΩ cm", "methods_and_checks": ["Plane-wave PAW DFT, on perfect crystals, each at its functional's own 0 K lattice. Each film or square line is a flawless single crystal at 295 K, with the bulk's bands, and with walls that are assumed to scatter every electron diffusely. Grain boundaries, liners, surface states and confinement are left out, so the narrowest widths only show that model's limit. It's solved in the relaxation-time approximation, in which each state takes the transport time of the nearest patch of the Fermi surface in the bulk's full Boltzmann solution for scattering by phonons. A mean is over 192 evenly spread orientations, as for long grains in series. This model passed its lab check on elemental metals' films. With diffuse faces the main method differed from 16 measured rises in resistivity of thin single-crystal films, of 6 elemental metals and nearly all from one laboratory, by 39% on average (12 too low), where our limit for passing is 50%, and gave about half of the one magnet's. It differed from 12 less certain values by a factor of 1.5 on average. An earlier study of this model missed a stricter limit on more films. Lines are unchecked. No compound has a firm check. The indices count a conventional cell whose a, b and c are 6.01, 6.01 and 6.01 Å."], "members": [{"member": "(001), with the current along [110]", "r²SCAN": 21.0, "PBEsol": 20.3, "RPBE": 25.6, "r²SCAN with spin–orbit coupling": 21.4}, {"member": "(001), with the current at right angles to [110]", "r²SCAN": 21.0, "PBEsol": 20.3, "RPBE": 25.6, "r²SCAN with spin–orbit coupling": 21.4}, {"member": "(110), with the current along [1-10]", "r²SCAN": 19.4, "PBEsol": 18.9, "RPBE": 24.4, "r²SCAN with spin–orbit coupling": 19.9}, {"member": "(110), with the current at right angles to [1-10]", "r²SCAN": 20.4, "PBEsol": 19.9, "RPBE": 25.2, "r²SCAN with spin–orbit coupling": 20.8}, {"member": "(111), with the current along [10-1]", "r²SCAN": 20.3, "PBEsol": 19.8, "RPBE": 25.1, "r²SCAN with spin–orbit coupling": 20.8}, {"member": "(111), with the current at right angles to [10-1]", "r²SCAN": 20.3, "PBEsol": 19.8, "RPBE": 25.1, "r²SCAN with spin–orbit coupling": 20.8}], "agreement": {"margin": 0.2, "all methods": {"on_each_member's_sign": {"agree": 6, "disagree": 0}, "on_each_pair's_order": {"agree": 11, "disagree": 0, "too_close_to_tell": 4}}, "PBEsol against r²SCAN": {"on_each_member's_sign": {"agree": 6, "disagree": 0}, "on_each_pair's_order": {"agree": 11, "disagree": 0, "too_close_to_tell": 4}, "mean_difference": -0.567, "mean_absolute_difference_as_percent_of_the_mean_size": 2.8, "mean_absolute_difference_in_changes_between_members_as_percent_of_their_mean_size": 15.7}, "RPBE against r²SCAN": {"on_each_member's_sign": {"agree": 6, "disagree": 0}, "on_each_pair's_order": {"agree": 11, "disagree": 0, "too_close_to_tell": 4}, "mean_difference": 4.77, "mean_absolute_difference_as_percent_of_the_mean_size": 23.4, "mean_absolute_difference_in_changes_between_members_as_percent_of_their_mean_size": 25.5}, "r²SCAN with spin–orbit coupling against r²SCAN": {"on_each_member's_sign": {"agree": 6, "disagree": 0}, "on_each_pair's_order": {"agree": 11, "disagree": 0, "too_close_to_tell": 4}, "mean_difference": 0.45, "mean_absolute_difference_as_percent_of_the_mean_size": 2.2, "mean_absolute_difference_in_changes_between_members_as_percent_of_their_mean_size": 8.8}}}]}